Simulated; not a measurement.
{"formula": "Ta2NbFe8Ga", "space_group": "P3m1", "property": "Bader charges", "method": {"name": "r²SCAN, with Bader's analysis of the density", "program": "our DFT code", "known_error": "In our tests on over 100 crystals, our DFT code's and VASP's mean charges of an element differed by 0.01 e in the median, and by about 0.3 e at most, in perchlorates, where our DFT code's match a calculation with all the electrons."}, "notes": ["Sites are numbered by element in the order of the structure's list, and are given only where an element's atoms differ by 0.05 e or more.", "A Bader charge is not an oxidation state: in a salt it's usually smaller, and in an alloy it also counts how the atoms share the space.", "Our own script averages the atoms' charges, and gives any maximum of the density on a bond between two like atoms of a non-metal or metalloid to those atoms.", "Electrons between the atoms, as in an electride, count as an atom's unless the density has a maximum there.", "The values leave out spin–orbit coupling.", "The remaining notes are on the crystal's structure and ground state.", "r²SCAN puts the magnetic metals Cr, Fe and Co too low in energy beside many of their compounds, so one that has been made can seem unstable, most of all where that element is among its competing phases.", "r²SCAN can give a metal moments that are too large, or that the real one lacks, and can choose the wrong order."], "caution": "The crystal's structure or ground state is in some doubt; see the notes after the results.", "structure": {"cell": {"a": 4.836, "c": 7.85}, "sites": [["Ta", "1a", 0, 0, 0], ["Ta", "1b", "1/3", "2/3", 0.4901], ["Nb", "1a", 0, 0, 0.617], ["Fe", "1c", "2/3", "1/3", 0.0575], ["Fe", "1c", "2/3", "1/3", 0.5582], ["Fe", "3d", 0.4968, 0.5032, 0.8077], ["Fe", "3d", 0.8349, 0.1651, 0.3067], ["Ga", "1b", "1/3", "2/3", 0.1155]], "relaxed_in": "r²SCAN", "starting_structure": "a calculated one, made by putting other elements into a structure from the Materials Project or the Crystallography Open Database and relaxing it with the learned potential PET-OMat"}, "values": {"mean_charges_e": {"Ta": 0.91, "Nb": 0.94, "Fe": -0.34, "Ga": 0.0}, "charges_of_unlike_sites_e": {"Ta1": 0.94, "Ta2": 0.88, "Fe1": -0.28, "Fe2": -0.37, "Fe3": -0.38, "Fe4": -0.32}, "mean_basin_volumes_Å3": {"Ta": 15.3, "Nb": 14.3, "Fe": 12.5, "Ga": 14.4}}, "ground_state": {"method": "r²SCAN", "program": "our DFT code", "energy_above_hull_meV_per_atom": 76, "magnetic_order": "ferrimagnetic", "kind_of_order_is_decided_in_this_method": false}, "notes_on_the_results": {"notes": ["The remaining notes are on the crystal's structure and ground state.", "The magnetic order is undecided, since the lowest states are too close to rank with confidence."]}, "run_times": {"this_property": ["Our DFT code, r²SCAN single point with Bader charges (12 atoms, 800 k-points, spin-polarised): 94 s on 16 vCPUs (AMD EPYC)."]}}